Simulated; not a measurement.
{"formula": "KLaSiS4", "space_group": "P2_1", "property": "lattice thermal conductivity", "of": {"temperature_K": 300}, "method": {"name": "the phonons' Boltzmann equation with three-phonon, four-phonon and isotope scattering, and wave-like tunnelling between branches, on forces from r²SCAN+rVV10", "program": "The DFT code, phono3py 4.13 and FourPhonon 1.3, with our own scripts for the force constants", "known_error": "In our test of r²SCAN near 300 K on 44 crystals that are bonded in three dimensions, it lay typically 13% above single crystals' measured values and 50% above polycrystals', and one in ten was off by a factor of 2."}, "notes": ["The crystal is taken as perfectly ordered, and any mixing of its elements on one kind of site, as in a solid solution, would usually lower the conductivity, and greatly if their masses differ widely.", "The conductivity is a mean over directions, for the perfect lattice as it is at 0 K, whether or not that survives to this temperature.", "The force constants were fitted to the forces in 142 randomly displaced supercells, with Born charges found by perturbation theory with r²SCAN.", "The strongest bonds set the cubic forces' share, which says little of a loosely held atom.", "The carriers' medians are weighted by the heat that each mode carries, and that of the free path needn't be the product of the other two. These medians follow whichever modes still carry the heat, so more scattering can raise them.", "Branches are counted from the lowest at each wavevector.", "The phonons' mesh has 567 wavevectors, and a listed mode's share of the heat is that of all its equivalent wavevectors together. The modes nearest Γ also stand for the longer waves that the mesh misses, so their shares, and those of the lowest frequencies, depend on the mesh.", "Tunnelling between branches is in the conductivity, and is left out of the shares of the heat and of the medians.", "An element's sites are numbered in the order in which the structure lists them.", "Wavevectors q are in the reciprocal axes of the conventional cell.", "The remaining notes are on the crystal's structure and ground state.", "The gap in r²SCAN+rVV10 is typically 20 to 30% too narrow, by our tests."], "structure": {"cell": {"a": 6.567, "b": 6.609, "c": 8.597, "beta": 107.56}, "sites": [["K", "2a", 0.2222, 0, 0.4324], ["La", "2a", 0.2679, 0.0113, 0.9477], ["Si", "2a", 0.2886, 0.4918, 0.1903], ["S", "2a", 0.0935, 0.4913, 0.3436], ["S", "2a", 0.108, 0.4686, 0.9383], ["S", "2a", 0.4869, 0.7519, 0.2264], ["S", "2a", 0.4892, 0.7495, 0.7643]], "relaxed_in": "r²SCAN+rVV10", "starting_structure": "a calculated one from the Materials Project"}, "values": {"conductivity_W_per_m_K": 0.77, "conductivity_by_axis_W_per_m_K": {"a": 0.76, "b": 1.0, "c": 0.59}, "principal_conductivities_W_per_m_K": [0.54, 0.77, 1.0], "isotopically_pure_conductivity_W_per_m_K": 0.79, "conductivity_in_100_nm_grains_W_per_m_K": 0.66, "conductivity_by_axis_within_one_100_nm_grain_W_per_m_K": {"a": 0.64, "b": 0.9, "c": 0.47}, "frequency_below_which_heat_is_carried_in_100_nm_grains_cm-1": {"50%": 39, "90%": 244}, "percent_of_heat_by_the_lowest_three_branches_in_100_nm_grains": 68, "lattice_thermal_diffusivity_mm2_per_s": 0.53, "isochoric_heat_capacity_MJ_per_m3_K": 1.45, "heat_carriers": {"median_free_path_nm": 10, "median_speed_km_per_s": 1.9, "median_lifetime_ps": 4.4, "percent_of_heat_capacity_that_carries_half_the_heat": 0.82}, "frequency_below_which_heat_is_carried_cm-1": {"50%": 32, "90%": 194}, "percent_of_heat_by_frequency_cm-1": {"0 to 50": 69, "50 to 100": 12, "100 to 150": 4, "150 to 200": 6, "200 to 250": 2, "250 to 300": 3, "300 to 350": 0, "over 350": 5}, "percent_of_heat_by_branch": {"1": 24, "2": 26, "3": 24, "4": 2, "5": 1, "6": 1, "7 to 42": 23}, "modes_that_carry_the_most_heat": [{"branch": 3, "at": "q = (1/9, 0, 0)", "equivalent_wavevectors": 2, "frequency_cm-1": 23, "speed_km_per_s": 4.2, "lifetime_ps": 19, "percent_of_heat": 4.0}, {"branch": 3, "at": "q = (0, 1/9, 0)", "equivalent_wavevectors": 2, "frequency_cm-1": 24, "speed_km_per_s": 3.9, "lifetime_ps": 20, "percent_of_heat": 3.5}, {"branch": 3, "at": "q = (0, 0, 1/7)", "equivalent_wavevectors": 2, "frequency_cm-1": 21, "speed_km_per_s": 3.4, "lifetime_ps": 21, "percent_of_heat": 2.8}, {"branch": 1, "at": "q = (1/9, 1/9, 0)", "equivalent_wavevectors": 4, "frequency_cm-1": 16, "speed_km_per_s": 2.2, "lifetime_ps": 24, "percent_of_heat": 2.4}, {"branch": 2, "at": "q = (0, 0, 1/7)", "equivalent_wavevectors": 2, "frequency_cm-1": 14, "speed_km_per_s": 2.6, "lifetime_ps": 29, "percent_of_heat": 2.2}, {"branch": 2, "at": "q = (1/9, 0, 0)", "equivalent_wavevectors": 2, "frequency_cm-1": 14, "speed_km_per_s": 2.8, "lifetime_ps": 22, "percent_of_heat": 2.0}, {"branch": 2, "at": "q = (0, 1/9, 1/7)", "equivalent_wavevectors": 4, "frequency_cm-1": 19, "speed_km_per_s": 2.2, "lifetime_ps": 20, "percent_of_heat": 2.0}, {"branch": 2, "at": "q = (1/9, 1/9, 0)", "equivalent_wavevectors": 4, "frequency_cm-1": 20, "speed_km_per_s": 2.5, "lifetime_ps": 14, "percent_of_heat": 1.8}], "heat_capacity_weighted_anharmonic_linewidth_percent_of_frequency": 3.9, "cubic_forces_at_classical_thermal_displacements_percent_of_harmonic": 18, "four_phonon_percent_of_heat_carrying_phonons_scattering": 13, "tunnelling_percent_of_conductivity": 18}, "ground_state": {"method": "r²SCAN+rVV10", "program": "dft", "energy_above_hull_meV_per_atom": 0, "magnetic_order": "none"}, "notes_on_the_results": {"notes": ["The direction of the lowest principal value lies 12° from the normal to a and b.", "The conductivity would be 14% higher without four-phonon scattering, and 1% lower in the relaxation-time approximation.", "Our own correction for the longest sound waves, which phono3py's mesh samples poorly, gives 12% of the conductivity.", "The grains' walls are taken to scatter every phonon. The conductivity in grains includes 0.14 W/(m K) of tunnelling, which was calculated again with the walls' scattering added to the modes' widths. The values by axis within one grain include tunnelling.", "Tunnelling isn't calculated again for the mean values without four-phonon scattering and with one isotope of each element, but is held at 0.14 W/(m K).", "By the fitted force constants, the lowest optical mode at Γ is 58 cm⁻¹, moving the atoms mostly along b, with 63% of its kinetic energy on S (40% on S2 and 10% on S3) and 32% on La; and the lowest mode of the waves that double the cell, at q = (0, 0, 1/2), is 27 cm⁻¹, moving the atoms mostly along b, with 53% of its kinetic energy on La and 36% on S. Under 40 cm⁻¹ the fit can be off by tens of cm⁻¹, and can hide a weak instability. A mode can be low because its atoms are heavy, so these shares needn't show which atom is held most loosely.", "A separate calculation of its harmonic spectrum, by frozen waves, found no imaginary mode at its own wavevectors."]}, "run_times": {"this_property": ["Drawing of randomly displaced supercells: 2 s on 4 vCPUs (AMD EPYC).", "r²SCAN+rVV10 single point, 146 runs: from 7 s (42 atoms, 6 k-points) to 28 s (70 atoms, 12 k-points) on 16 vCPUs (AMD EPYC), summing to 33 min.", "r²SCAN DFPT permittivity and Born charges with their ground state (14 atoms, 24 k-points, further k-points of its own for the field's response): 30 s on 16 vCPUs (AMD EPYC).", "phono3py and FourPhonon, phonon Boltzmann transport with three-phonon scattering and randomly sampled four-phonon processes, after a fit of force constants to given forces (14 atoms, 567 three-phonon q-points): 8.2 min on 16 vCPUs (AMD EPYC).", "Together these used 11 vCPU-hours."]}}